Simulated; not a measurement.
{"formula": "La2FeGaO6", "space_group": "P2_1/c", "property": "refractive index and optical absorption", "method": {"name": "r²SCAN+U by independent particles, moved to HSE06's gap, without excitons, local fields, phonons or spin–orbit coupling", "program": "dft", "known_error": "We have no test on magnets, and in our tests on 54 other crystals with direct gaps over 1.2 eV, it missed the refractive index measured below the gap by 3% on average."}, "notes": ["In a magnet one shift for all transitions is crude, and those within an ion's own shell, which colour many such crystals, are missing. r²SCAN+U misplaces the f levels of La, so the transitions from or to them are unreliable.", "The onsets share the error of HSE06's gap. In our tests on 44 magnetic insulators of 3d metals, HSE06 missed the measured gap, mostly an edge of absorption, by 0.7 eV on average, and was usually too wide.", "The remaining notes are on the crystal's structure and ground state.", "In our tests on oxides, the gap in r²SCAN with a U missed measured ones by 0.5 eV on average, and was about as often too wide as too narrow.", "r²SCAN+U can choose the wrong magnetic order, or give one to a crystal that really has none."], "structure": {"cell": {"a": 5.545, "b": 5.55, "c": 9.595, "beta": 125.24}, "sites": [["La", "4e", 0.2567, 0.0281, 0.7502], ["Fe", "2a", 0, 0, 0], ["Ga", "2d", 0.5, 0, 0.5], ["O", "4e", 0.178, 0.0131, 0.2522], ["O", "4e", 0.262, 0.7172, 0.0397], ["O", "4e", 0.3224, 0.2211, 0.0398]], "relaxed_in": "r²SCAN+U (U = 2.5 eV on Fe)", "starting_structure": "a calculated one from the Materials Project"}, "values": {"refractive_index_at_long_wavelengths": 2.14, "electronic_permittivity": 4.58, "refractive_index_at_589_nm": 2.2, "refractive_index_at_589_nm_by_polarisation": {"nearly perpendicular to the ab plane": 2.19, "at 10° from b": 2.19, "at 10° from a": 2.22}, "birefringence_at_long_wavelengths": 0.03, "birefringence_at_589_nm": 0.032, "abbe_number": 27, "onset_of_direct_absorption_at_1_per_μm_eV": 3.91, "onset_above_band_gap_eV": 0.47, "onset_of_direct_absorption_at_10_per_μm_eV": 4.51, "direct_absorption_at_589_nm_per_μm": 0, "efficiency_of_an_ideal_solar_cell_0.5_μm_thick_by_direct_absorption_percent": 0.2}, "ground_state": {"method": "r²SCAN+U", "program": "dft", "energy_above_hull_meV_per_atom": 11, "magnetic_order": "antiferromagnetic"}, "notes_on_the_results": {"notes": ["Every transition is moved up by 1.03 eV, which makes the least direct gap 3.44 eV, as in HSE06. That is also its band gap.", "The transition across r²SCAN+U's least direct gap is forbidden or nearly so: its Kane energy 2|p|²/m is under 0.01 eV. The first transition at that point whose mean Kane energy is 1 eV or more lies 2.19 eV higher.", "Direct absorption that is under 1 per μm, but can still matter in a thick piece, begins at the least direct gap of 3.44 eV.", "The polarisations' onsets lie close together: their spread, from where one reaches 1 per μm to where all do, is 0.04 eV.", "Up to 10 eV, the mean ε₂, smoothed, has peaks of 0.67 at 4.1 eV, 2.6 at 5.1 eV, 3.5 at 5.7 eV and 6.3 at 8.9 eV."]}, "run_times": {"this_property": ["HSE06 single point (40 atoms, 16 k-points, spin-polarised): 69 s on 32 vCPUs (AMD EPYC).", "r²SCAN+U single point with independent-particle optics, 2 runs (40 atoms, 96 k-points, spin-polarised): 3.2 min (1 k-point for the optics, 171 empty bands) and 79 min (225 empty bands) on 16 vCPUs (AMD EPYC).", "Together these used 22 vCPU-hours."]}}